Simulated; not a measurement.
{"kind": "the pinning of a ferroelectric domain wall by a point defect", "material": "HfO₂", "phase": "the polar orthorhombic phase (Pca2₁), with its long axis a, its polar and spacer layers of oxygen stacked along b, and its polar axis c. Its non-polar parent is taken as the cubic fluorite", "condition": "on its own relaxed lattice", "wall": "180° wall on (010), with the tetragonal pattern reversed and the polar layers in register, which is locally Pbca", "domains": "B is A under the operation (a,b,−c) about a cation's site of the cubic fluorite. The tetragonal pattern is the oxygen columns' alternating shift along a.", "route": "As the wall moves, the threefold oxygens pass through the cations' plane, into the next tetrahedron along c. A layer that is half switched shears towards the monoclinic phase, and isn't counted as a form of this wall.", "defect": "a vacancy of O, neutral", "site": "at (0.25, 0.25, 0.25) of the non-polar parent's cell. The oxygen's site has 4 cation neighbours in A and 4 in B", "method": "Plane-wave PAW DFT at 0 K, with no applied field and no zero-point energy, in our DFT code, whose builds are named with the runs below. The main method is r²SCAN+rVV10, on whose forces the structures were relaxed. The periodic cell has 168 sites and two walls, and is 35 Å long. Its vectors are held at the clean cell's, midway through a step. The defect repeats every 7.3 Å along the wall, one to 53 Å², and every energy is for that area. One wall was put at 4 places, 5.0 Å apart. At each, the defect began on its own site, wherever the switching had carried that, and its diffusion wasn't searched. Deep in a domain the defect lies 10.0 Å or more from either wall. Each time DFT relaxed it, the learned potential PET-MAD then relaxed 11 shaken copies, and DFT tried the lowest other forms that it found, and those from the wall's other places, if any. PET-MAD also relaxed up to 20 starts each time with one nearby oxygen moved by about 1 Å. DFT tried up to three low forms from those, and any like forms from the other places, short of a hop, which lowered none of the structures. A wall's stated distance leaves out any slide or lean of under a fifth of a step. At its lowest place, the host's moves and any empty site count from a clean cell whose wall lies only about there, which can shift them by 0.1 Å or more. A climbing elastic band joins each place to the next. It began on the clean wall's path, and on another too where PET-MAD found a lower one from other orders of the moving rows. The values in r²SCAN, PBEsol, LDA and HSE06 are single points on the main method's structures, stretched to each one's own lattice, which tend to agree better than separate relaxations would. Our DFT code's energies are on a shifted 2×2×1 k-mesh, at a cutoff of 540 eV (510 in HSE06). Its search for lower electronic states was on for each of those points. They began as closed shells, and all of the main method's were also tested with spin.", "numerical_checks": "For 55 cases in AlN, GaN and ZnO, a cell of 1.5 or 2 times the area, with longer columns, changed 54 bindings by 0.012 eV on average (7% of their mean size, and 0.15 eV at most, though some under 0.04 eV rose by half or more), and one by 0.22 eV, or 46% (GaN's N vacancy with a charge of +3, which took another form in the wider cell). But the barrier through the defect, less the clean wall's, fell in 46 of the 47 that have one, on average by about 100% of its mean size, and in nine enough to change its sign. For three defects in PbTiO₃, at 2.25 times the area, those two changes were 27% and 87%. For six at HfO₂'s Pbca wall, at twice the area, they were 7% and 104%, and for a charged vacancy the second changed sign. At another of HfO₂'s (010) walls three bindings fell by 8 to 38%, most for a charged vacancy that had held the wall partway through a step. So barriers, and such bindings, hold only for the cell that is named. Other walls of fluorites, and the niobates, hadn't been compared so. In 16 cases VASP's bindings on the same structures differed by 4% on average. Three times as many shaken copies changed none of 15 defects in AlN, HfO₂ and PbTiO₃ by over 1 meV, but shakes can miss a lower form altogether. Only fluorites can have had such starts, and the method says if they did. ", "series": ["The 180° wall on (010), with the tetragonal pattern reversed and the polar layers in register, which is locally Pbca, moving so that the threefold oxygens pass through the cations' plane, into the next tetrahedron along c, in HfO₂, on its own relaxed lattice, with a defect at (0.25, 0.25, 0.25) of the non-polar parent's cell, in a supercell of 168 sites, changing the defect", "The 180° wall on (010), with the tetragonal pattern reversed and the polar layers in register, which is locally Pbca, moving so that the threefold oxygens pass through the cations' plane, into the next tetrahedron along c, in HfO₂, with a vacancy of O, neutral, at (0.25, 0.25, 0.25) of the non-polar parent's cell, changing the biaxial strain", "The 180° wall on (010), with the tetragonal pattern reversed and the polar layers in register, which is locally Pbca, moving so that the threefold oxygens pass through the cations' plane, into the next tetrahedron along c, with a vacancy of O, neutral, at (0.25, 0.25, 0.25) of the non-polar parent's cell, in a supercell of 168 sites, changing the crystal"], "lab_check": "No measured wall energy, barrier or binding energy was found for HfO₂ or ZrO₂, so these values are unchecked. Of the first twelve 180° walls calculated in Hf₀.₅Zr₀.₅O₂, the main method's lowest is the one that is locally Pbca, which is the one that has been imaged (PMC8814215). That is a weak test, since earlier calculations agree. A preprint's line scans find more La at two of HfO₂'s walls than in the domains (arXiv:2603.15041), and our mark, set beforehand, was that La paired with a vacancy binds by over 0.05 eV at more than half of the walls. It does so at four of the six that were calculated, one of them by only 0.07 eV, and the other two give no binding, since the vacancy hops. That too is weak, as it tests only a sign, and our rule for telling a hop was settled after those runs.", "frame": "The wall lies in the xy plane, with the domain A above it and B below, and a step moves it upwards, so that B grows. From the non-polar parent, A's cations are shifted against its anions towards +x, and B's towards −x, and at a 90° wall both towards +z as well. A row is a line of atoms along x.", "meanings": "The binding energy is how far the lowest of the wall's places lies below the defect deep in the domain that it prefers. It's about zero or negative for a defect that repels the wall. It's counted from the named site, and another may be far lower even in a domain. The highest climb is the largest rise from any place to a later one as the wall passes, where steps beyond those calculated are taken to have the clean barrier.", "binding_energy_eV": {"r²SCAN+rVV10": 0.006, "r²SCAN": 0.006, "PBEsol": 0.012, "LDA": 0.013, "HSE06": 0.007}, "energy_deep_in_B_less_that_deep_in_A_eV": {"r²SCAN+rVV10": 0.0, "r²SCAN": 0.001, "PBEsol": 0.0, "LDA": 0.0, "HSE06": 0.001}, "clean_wall's_barrier_eV": {"r²SCAN+rVV10": 0.826, "r²SCAN": 0.856, "PBEsol": 0.806, "LDA": 0.84, "HSE06": 0.93}, "barrier_of_the_step_through_the_defect_upwards_and_downwards_eV": {"r²SCAN+rVV10": [0.867, 0.868], "r²SCAN": [0.901, 0.9], "PBEsol": [0.844, 0.834], "LDA": [0.875, 0.864], "HSE06": [0.971, 0.97]}, "highest_climb_to_pass_the_defect_upwards_and_downwards_eV": {"r²SCAN+rVV10": [0.874, 0.868], "r²SCAN": [0.906, 0.9], "PBEsol": [0.844, 0.834], "LDA": [0.875, 0.864], "HSE06": [0.977, 0.97]}, "agreement": "Every method puts the defect's binding energy to the wall within 0.02 of zero. The methods agree on the sign of the barrier of the step through the defect, as the mean of its two directions, less the clean wall's, and span 32% of the largest value. The methods agree on the sign of the highest climb to pass the defect, in the harder direction, less the clean wall's barrier, and span 28% of the largest value.", "as_the_wall_passes": {"states": ["defect deep in A", "wall 5.0 Å below the defect", "top of band 1", "wall 0.0 Å below the defect", "top of band 2", "wall 5.0 Å above the defect", "top of band 3", "wall 10.0 Å above the defect", "defect deep in B"], "energies_eV": {"r²SCAN+rVV10": [0.0, -0.006, 0.796, 0.0, 0.867, 0.0, 0.837, 0.001, 0.0], "r²SCAN": [0.0, -0.006, 0.827, -0.001, 0.9, 0.0, 0.867, 0.001, 0.001], "PBEsol": [0.0, -0.007, 0.761, -0.012, 0.833, -0.002, 0.815, 0.0, 0.0], "LDA": [0.0, -0.007, 0.789, -0.013, 0.862, -0.002, 0.85, 0.0, 0.0], "HSE06": [0.0, -0.007, 0.9, -0.001, 0.97, 0.0, 0.941, 0.001, 0.001]}}, "in_r²SCAN+rVV10": {"clean_wall_energy_mJ_per_m2": -39, "single_domain": {"lattice_Å": {"a": 5.231, "b": 5.018, "c": 5.043}, "change_of_polarisation_as_the_wall_passes_by_Berry_phases_µC_per_cm2": 136.1}, "deep_in_A": {"a vacancy of O": {"distances_of_the_nearest_counter_ions_from_the_empty_site_Å": [2.07, 2.12, 2.21, 2.26]}, "furthest_move_of_a_host_atom": "O, by 0.07 Å"}, "deep_in_B": {"a vacancy of O": {"distances_of_the_nearest_counter_ions_from_the_empty_site_Å": [2.06, 2.11, 2.21, 2.27]}, "furthest_move_of_a_host_atom": "O, by 0.07 Å"}, "at_the_lowest_of_the_wall's_places": {"a vacancy of O": {"distances_of_the_nearest_counter_ions_from_the_empty_site_Å": [2.07, 2.12, 2.2, 2.25]}, "furthest_move_of_a_host_atom": "O, by 0.07 Å"}}, "from_the_last_filled_level_to_the_first_empty_one_on_the_k-mesh_deep_in_A_deep_in_B_and_at_the_lowest_place_eV": {"r²SCAN+rVV10": [2.1, 2.11, 2.12], "HSE06": [2.76, 2.76, 2.77], "with_the_walls_and_no_defect": {"r²SCAN+rVV10": 5.1, "HSE06": 6.25}}, "structure_in_r²SCAN+rVV10": {"about": "The atoms within 3.9 Å of the defect at the lowest of the wall's places, in Å from it.", "atoms": ["Hf 1.236 -1.373 0.928", "Hf -1.221 -1.077 -1.361", "Hf 1.243 1.192 -1.374", "Hf -1.280 1.583 0.968", "O -2.455 0.139 0.003", "O 2.461 0.155 0.020", "O -0.608 0.702 -2.300", "O 0.000 2.574 -0.390", "O 0.003 -2.610 -0.422", "O -0.607 -1.883 1.896", "O -0.556 0.688 2.627", "O 1.946 -0.565 -2.345", "O 1.935 -0.545 2.660", "O 1.956 2.084 1.945", "O 2.517 -2.456 -0.423", "O -2.523 -2.474 -0.420", "O -0.582 -1.904 -3.113", "O 2.520 2.757 -0.420", "O -2.527 2.776 -0.423", "O -0.571 3.329 1.941"]}, "run_times": ["r²SCAN+rVV10 relaxation of the unit cell in our DFT code, with starts or steps proposed by the learned potential PET-MAD, and its Berry phases (12 atoms): 73 s on 8 vCPUs (AMD EPYC).", "r²SCAN+rVV10 relaxations and elastic bands of a clean wall in our DFT code, with starts or steps proposed by the learned potential PET-MAD (84 atoms): 2,595 s on 8 vCPUs (AMD EPYC).", "r²SCAN+rVV10 single points in our DFT code, with a search for lower electronic states, 2 runs (84 to 168 atoms): 558 to 1,245 s each on 8 vCPUs (AMD EPYC).", "r²SCAN+rVV10 relaxations and elastic bands of the clean wall in the defect's cell, in our DFT code, with starts or steps proposed by the learned potential PET-MAD (168 atoms): 2,444 s on 16 vCPUs (AMD EPYC).", "r²SCAN+rVV10 relaxations of the defect with the wall at one place, in our DFT code, with starts or steps proposed by the learned potential PET-MAD, 6 runs (167 atoms): 247 to 624 s each on 8 vCPUs (AMD EPYC).", "r²SCAN+rVV10 relaxations in our DFT code, where the defect's forms at the wall's places differed, from each other's: 6 s on 8 vCPUs (AMD EPYC).", "a search by the learned potential PET-MAD for forms of the defect with one anion moved far, and r²SCAN+rVV10 relaxations in our DFT code of any low ones, 6 runs (167 atoms): 193 to 907 s each on 16 vCPUs (Intel Xeon).", "r²SCAN+rVV10 elastic bands of one step of the wall, in our DFT code, with starts or steps proposed by the learned potential PET-MAD, 2 runs (167 atoms): 1,656 to 1,712 s each on 8 vCPUs (AMD EPYC).", "r²SCAN+rVV10 elastic bands of one step of the wall, in our DFT code, with starts or steps proposed by the learned potential PET-MAD (167 atoms): 2,999 s on 16 vCPUs (AMD EPYC).", "r²SCAN relaxation of the unit cell in our DFT code, with starts or steps proposed by the learned potential PET-MAD, and its Berry phases (12 atoms): 61 s on 8 vCPUs (AMD EPYC).", "r²SCAN single points in our DFT code, with a search for lower electronic states (168 atoms): 1,211 s on 8 vCPUs (AMD EPYC).", "PBEsol relaxation of the unit cell in our DFT code, with starts or steps proposed by the learned potential PET-MAD, and its Berry phases (12 atoms): 63 s on 8 vCPUs (AMD EPYC).", "PBEsol single points in our DFT code, with a search for lower electronic states (168 atoms): 417 s on 8 vCPUs (AMD EPYC).", "LDA relaxation of the unit cell in our DFT code, with starts or steps proposed by the learned potential PET-MAD, and its Berry phases (12 atoms): 55 s on 8 vCPUs (AMD EPYC).", "LDA single points in our DFT code, with a search for lower electronic states (168 atoms): 275 s on 8 vCPUs (AMD EPYC).", "HSE06 relaxation of the unit cell in our DFT code, with starts or steps proposed by the learned potential PET-MAD (12 atoms): 63 s on 8 vCPUs (AMD EPYC).", "HSE06 single points in our DFT code, with a search for lower electronic states, 2 runs (167 to 168 atoms): 107 to 181 s each on one H200.", "r²SCAN+rVV10 single points in our DFT code, with a search for lower electronic states (167 atoms): 7,177 s on 16 vCPUs (AMD EPYC).", "r²SCAN single points in our DFT code, with a search for lower electronic states (167 atoms): 3,873 s on 16 vCPUs (Intel Xeon).", "PBEsol single points in our DFT code, with a search for lower electronic states (167 atoms): 562 s on 16 vCPUs (AMD EPYC).", "LDA single points in our DFT code, with a search for lower electronic states (167 atoms): 427 s on 16 vCPUs (AMD EPYC)."]}